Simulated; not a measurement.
{"formula": "KMnNpCl6", "space_group": "P-31c", "property": "relaxed structure and formation energy", "method": {"name": "r²SCAN+U+rVV10 (U = 1.7 eV on Mn)", "program": "dft", "known_error": "On oxides and halides with a U in our tests, it missed measured formation enthalpies by 0.03 eV per atom and volumes by 2% on average."}, "notes": ["A learned potential took the relaxation's first steps, and DFT finished it. No distortion of lower symmetry was looked for, except any that an order of spins or orbitals brings, so the crystal may be unstable against one.", "The values with spin–orbit coupling rest on a further run, with no atom moved and the spins started along c. All the others leave it out. With Pa to Cm we haven't tested the coupling's effect on the formation energy against measurement, and it can differ much between functionals and between programs.", "The hull is built from a list of measured and predicted phases of these elements, in the same method. Most of those were relaxed by a learned potential and then loosely by DFT, which in a few left the potential's cell as it was.", "The energies of the metals with a U, and of O₂, F₂ and Cl₂, each have a shift that is fitted to measured formation enthalpies.", "The formation energy is relative to bcc K, Mn's fitted energy, α-Np and Cl₂'s fitted energy.", "Our list of phases has no other structure of this formula, so none was compared.", "A partly filled 5f shell has several states in r²SCAN, and a calculation can end in one that is up to 0.1 eV per atom above the lowest, with another gap and another ranking of the magnetic orders.", "The moments on neptunium are the spins alone, without the orbital moment, which opposes the spin and is usually as large or larger. The real moments on neptunium, and their order, may be quite different, or they may vanish.", "Neptunium has no stable isotope, so this crystal is radioactive.", "With spin–orbit coupling a gap in r²SCAN+U+rVV10 is usually too narrow, so it needn't be nearer the real one than the gap without.", "r²SCAN+U+rVV10 can choose the wrong magnetic order, or give one to a crystal that really has none."], "caution": "Some of these results are doubtful; see the notes after them.", "structure": {"cell": {"a": 6.888, "c": 12.969}, "sites": [["K", "2b", 0, 0, 0], ["Mn", "2c", "1/3", "2/3", 0.25], ["Np", "2d", "2/3", "1/3", 0.25], ["Cl", "12i", 0.022, 0.3787, 0.1353]], "relaxed_in": "r²SCAN+U+rVV10 (U = 1.7 eV on Mn)", "before_relaxation": {"source": "a calculated one from the Alexandria database", "space_group": "P-31c", "cell": {"a": 6.936, "c": 13.699}, "sites": [["K", "2b", 0, 0, 0], ["Mn", "2c", "1/3", "2/3", 0.25], ["Np", "2d", "2/3", "1/3", 0.25], ["Cl", "12i", 0.0209, 0.3796, 0.142]]}}, "values": {"formation_energy_eV_per_atom": -2.088, "energy_above_hull_meV_per_atom": 66, "band_gap_eV": 1.9, "gap_is_direct": false, "least_direct_gap_eV": 1.92, "density_g_per_cm3": 3.39, "volume_Å3_per_atom": 29.6, "magnetic_order": "antiferromagnetic", "kind_of_order_is_decided_in_this_method": false, "net_moment_μB_per_formula_unit": 0.0, "formation_energy_with_spin_orbit_eV_per_atom": -2.061, "band_gap_with_spin_orbit_eV": 1.73, "dimensions_of_bonding": 3, "is_polar": false, "nearest_neighbours_Å": {"Mn–Cl": 2.55, "Np–Cl": 2.75, "K–Cl": 3.08}, "neighbours": {"K": "6 Cl at 3.08 Å [KCl₆ octahedron]", "Mn": "6 Cl at 2.55 Å [MnCl₆ octahedron, angles 86 to 95°]", "Np": "6 Cl at 2.75 Å [NpCl₆ octahedron, angles 79 to 95°]", "Cl": "1 Mn at 2.55 Å, 1 Np at 2.75 Å and 1 K at 3.08 Å"}, "shortest_distances_of_other_pairs_Å": {"Mn–Np": 3.98}, "lowest_mixture_of_other_formulas": [{"formula": "KMnCl3", "space_group": "Pnma", "share_of_atoms": 0.556, "formation_energy_eV_per_atom": -1.919, "structure_is_from": "the Materials Project"}, {"formula": "NpCl3", "space_group": "P6_3/m", "share_of_atoms": 0.444, "formation_energy_eV_per_atom": -2.449, "structure_is_from": "the Materials Project"}], "energy_above_that_mixture_meV_per_atom": 66}, "notes_on_the_results": {"notes": ["Through its 6 Cl, Mn shares edges with 3 Np. Through its 6 Cl, Np shares edges with 3 Mn. That count leaves out K.", "The magnetic order is undecided, since the lowest states are too close to rank with confidence.", "A distortion to a lower symmetry strains the crystal by up to 0.9% and shifts atoms by up to 0.05 Å, which is averaged out in the structure that is given.", "Occupations of the d shells' natural orbitals, out of 1 for each spin, with U = 1.7 eV on Mn: Mn, majority 1.00 × 3, 0.99 × 2 and minority 0.09 × 2, 0.03, 0.02 × 2.", "The band gap is indirect, from Γ to M. The least direct gap lies at a point near k = (0.22, 0.17, 0.17). r²SCAN puts the filled 5f levels of neptunium too high and the empty ones too low, so the real gap may be much wider than r²SCAN's, as it was by 1.5 to 2 eV in our tests of three dioxides. Here k is in the reciprocal axes of the conventional cell."]}, "run_times": {"relaxation_and_ground_state": ["The learned potential PET-OMat, first guess at the structure, which DFT may not use (18 atoms): 7 s on 4 vCPUs (Intel Xeon).", "r²SCAN+U+rVV10 single point, 6 runs (18 atoms, 32 k-points, spin-polarised): from 71 s to 4.4 min (both of those: light settings) on 4 vCPUs (Intel Xeon), summing to 13 min.", "r²SCAN+U+rVV10 single point, 15 runs (spin-polarised): from 43 s to 4.3 min (both of those: 36 atoms, 16 k-points, light settings) on 16 vCPUs, summing to 30 min.", "r²SCAN+U+rVV10 relaxation, 5 runs (spin-polarised): from 67 s (18 atoms, 32 k-points, 2 steps) to 14 min (36 atoms, 48 k-points, 4 steps) on 16 vCPUs, summing to 34 min.", "r²SCAN+U+rVV10 relaxation (36 atoms, 48 k-points, spin-polarised, 5 steps): 55 min on 32 vCPUs (Intel Xeon).", "r²SCAN+U+rVV10 relaxation, with its SCF unconverged (36 atoms, 48 k-points, spin-polarised): 6.9 min on 16 vCPUs (AMD EPYC).", "r²SCAN+U+rVV10 single point with band energies, 3 runs (18 atoms, spin-polarised): from 80 s (12 k-points, bands at 13 k-points) to 9.8 min (96 k-points, bands at 93 k-points) on 16 vCPUs, summing to 16 min.", "r²SCAN+U+rVV10+SOC single point with band energies, 2 runs (18 atoms, 12 k-points): 10 min (bands at 13 k-points) and 1.7 h (with a search for the band edges over many further k-points) on 16 vCPUs.", "Together these used 84 vCPU-hours."]}}